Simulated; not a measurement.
{"molecule": "RuCl3Br", "what": "How bromotrichlororuthenium ionises, takes up an electron and breaks into ions, in the gas", "formula": "BrCl3Ru", "about": "Each species is calculated as one molecule in vacuum, in its lowest form found. Molecules are chosen to fill series, and some have never been made.", "series": ["The ions of MCl3Br, in the gas", "The ions of RuCl3X, in the gas", "The ions of RuClₙBr, in the gas", "The ions of RuCl₄₋ₙBrₙ, in the gas", "Ions by the loss of Cl from MCl3Br, in the gas", "Ions by the loss of Cl from RuCl3X, in the gas", "Ions by the loss of Cl from RuClₙBr, in the gas", "Ions by the loss of Cl from RuCl₄₋ₙBrₙ, in the gas", "Ions by the loss of Br from MCl3Br, in the gas", "Ions by the loss of X from RuCl3X, in the gas", "Ions by the loss of Br from RuClₙBr, in the gas", "Ions by the loss of Br from RuCl₄₋ₙBrₙ, in the gas"], "method": {"program": "PySCF 2.15.1, with density fitting. Our own code converges most of its orbitals, by direct minimisation, moves the atoms, and does some of its sums in a faster order.", "structures": "Relaxed in ωB97X-D3(BJ) and def2-TZVP (def2-SVP on C and H past 12 atoms), with core potentials beyond Kr, and with diffuse s and p functions for an anion. Differences of its forces gave the harmonic vibrations. Hirshfeld's charges and spins rest on spherical, spin-restricted Hartree–Fock atoms in their ground configurations, with fractional fillings.", "search": "A neutral's shapes, conformers and spins were searched with the learned potential OrbMol-v2, and then with DFT. Each ion was relaxed in its likely spins, first in def2-SVP, from the neutral's structure, from forms that the potential proposed and, with up to 8 atoms, from stretched and bent ones. It's the lowest form that any start reached, even if its bonds changed. Other isomers weren't searched for, and may lie lower.", "energies": "Differences of single points on those structures, with all electrons and scalar relativity (X2C), in x2c-TZVPPall with diffuse s, p and d functions (on H, x2c-TZVPall with a diffuse s). Each electronic state is the lowest found in ωB97X-D3(BJ), and the other methods start from it. Open shells are unrestricted, and so is a singlet where that was found to lower it. The main method is ωB97M-V, whose VV10 term is added after convergence, and B2GP-PLYP is a double hybrid. Each species has the spin that is lowest in ωB97M-V, unless all three other functionals put another lower. PBE0, and r²SCAN more so, tend to spread a hole or an extra electron too widely, which makes such ions too stable. An anion counts only if it holds its electron, in ωB97M-V and at its own structure, since the energy of one that doesn't depends on the basis.", "CCSD(T)": "On BHandHLYP's determinant of the same state, in x2c-QZVPPall with diffuse s to f functions (on H, x2c-TZVPPall with diffuse s and p). The empty orbitals are cut to the natural ones with fillings over about 10⁻⁴, and MP2 adds the rest. The valence is correlated, with the outer core of groups 1 to 12 and the filled d shell of groups 13 and 14. It isn't extrapolated to a complete basis.", "shared_terms": "Every method's value includes the same spin–orbit shift, from two-component X2C with Boettger's screening, in a split-valence basis, with 30% exact and 70% non-collinear Slater exchange, whose spin part is scaled where a transition metal's spin would otherwise change. In tests that scaling itself lowered a state by up to 0.14 eV (2% of an ionisation energy), and which states had it isn't recorded. The shift can also miss much of a degenerate level's lowering, which matters most in small radicals of heavy metals. Adiabatic values and thresholds are for 0 K, with the same unscaled zero-point energies. Vertical ones have none. An affinity is positive where the anion lies below the neutral.", "neutrals_whose_search_was_refined_in_PBE0-D3(BJ)_in_dft": ["RuCl3"]}, "checks_against_measurements": ["On 24 measured vertical ionisation energies of transition metals' compounds (d⁰ and d¹⁰ halides and oxides, metallocenes and two carbonyls), ωB97M-V is off by a mean of 0.22 eV (2.3%), which passes the limit of 5% that was set beforehand, as do its trends. It had no case like this one, so this counts as unchecked.", "On 23 measured adiabatic ionisation energies of transition metals' compounds (small oxides, carbonyls, Cp compounds and three monofluorides), ωB97M-V is off by a mean of 0.22 eV (2.9%), which passes the limit of 5% that was set beforehand, as do its trends. It had no case like this one, so this counts as unchecked.", "On 36 measured adiabatic electron affinities of transition metals' compounds (mostly oxides and carbonyls, with only two halides), ωB97M-V is off by a mean of 0.20 eV (9.8%), which passes the limit of 12% that was set beforehand, as do its trends. It had no case like this one, so this counts as unchecked.", "On 14 measured vertical detachment energies (two thirds of them of metal halides' closed-shell anions), ωB97M-V is off by a mean of 0.13 eV (2.7%), but that is too few to judge. It gave no value for 1 more. Its mean signed error is -2.0%, and its largest is 0.22 eV. Its differences between related molecules are 17% off, and 5 of the 5 that are clearly not zero have the right sign. The other methods' mean errors are PBE0-D3(BJ) 11.1% on 14, r²SCAN-D4 15.0% on 14, B2GP-PLYP-D3(BJ) 5.4% on 14, CCSD(T) 1.2% on 14.", "On 16 measured thresholds of dissociative ionisation (of halomethanes, three hydrides and three carbonyls), ωB97M-V is off by a mean of 0.25 eV (2.1%), which passes the limit of 3% that was set beforehand, as do its trends. It had no case like this one, so this counts as unchecked.", "Vertical affinities and the other thresholds have no check of their own."], "check_of_the_search": "120 of these molecules, of up to 25 atoms, were drawn at random and calculated again from other starts, with twice the search. Of 63 main-group ones, 59 kept their ionisation energies and adiabatic affinity within 0.05 eV (about 0.5% of an ionisation energy), and in 1 a value changed by over 0.2 eV or only one search found the ion. Of 57 with a transition metal, 54 kept their ionisation energies and adiabatic affinity within 0.05 eV (about 0.5% of an ionisation energy), and in none a value changed by over 0.2 eV or only one search found the ion.", "check_in_a_second_code": "Psi4 1.11 repeated ωB97M-V's single points for 56 small molecules drawn at random, from its own first guess and with no search for the electronic state. Of 99 adiabatic ionisation energies and affinities, 88 agree within 0.02 eV (about 0.2% of an ionisation energy, or 1% of an affinity), and 9 differ by over 0.1 eV. In 8 of those Psi4's total energies are the higher, as they would be if it stopped in a higher state. The median difference is 0.3 meV. ", "doubts": ["Some of these results are doubtful; see the notes after them."], "ionisation": {"vertical_ionisation_energy": {"eV": {"ωB97M-V": 9.71, "PBE0-D3(BJ)": 9.35, "r²SCAN-D4": 9.01, "B2GP-PLYP-D3(BJ)": 9.12, "CCSD(T)": 9.4}, "agreement": "They agree on its sign, and span 0.70 eV (7% of ωB97M-V's).", "of_which_eV": {"spin–orbit": -0.01}}, "adiabatic_ionisation_energy": {"eV": {"ωB97M-V": 9.65, "PBE0-D3(BJ)": 9.3, "r²SCAN-D4": 9.02, "B2GP-PLYP-D3(BJ)": 9.13, "CCSD(T)": 9.42}, "agreement": "They agree on its sign, and span 0.63 eV (7% of ωB97M-V's).", "of_which_eV": {"zero-point": 0.01, "spin–orbit": -0.01}}, "the_ion's_relaxation_from_the_neutral's_structure_in_ωB97M-V_eV": -0.07, "the_orbital_that_is_emptied_in_ωB97M-V": {"percent_on": {"Ru 4d": 54, "Cl 3p": 30, "Br 4p": 15}, "rms_radius_Å": 1.8, "without_that_electron_it_is_a": "doublet"}}, "attachment": {"vertical_electron_affinity": {"eV": {"ωB97M-V": 3.11, "PBE0-D3(BJ)": 2.94, "r²SCAN-D4": 2.73, "B2GP-PLYP-D3(BJ)": 2.71, "CCSD(T)": 2.94}, "agreement": "They agree on its sign, and span 0.40 eV (13% of ωB97M-V's).", "of_which_eV": {"spin–orbit": 0.02}}, "adiabatic_electron_affinity": {"eV": {"ωB97M-V": 4.2, "PBE0-D3(BJ)": 4.06, "r²SCAN-D4": 3.93, "B2GP-PLYP-D3(BJ)": 3.82, "CCSD(T)": 4.16}, "agreement": "They agree on its sign, and span 0.38 eV (9% of ωB97M-V's).", "of_which_eV": {"zero-point": 0.02, "spin–orbit": -0.02}}, "anion's_vertical_detachment_energy": {"eV": {"ωB97M-V": 4.97, "PBE0-D3(BJ)": 4.53, "r²SCAN-D4": 4.27, "B2GP-PLYP-D3(BJ)": 4.59, "CCSD(T)": 4.72}, "agreement": "They agree on its sign, and span 0.70 eV (14% of ωB97M-V's).", "of_which_eV": {"spin–orbit": 0.0}}, "the_ion's_relaxation_from_the_neutral's_structure_in_ωB97M-V_eV": -1.11, "the_extra_electron's_orbital_in_the_relaxed_anion_in_ωB97M-V": {"percent_on": {"Ru 4d": 83, "Ru 5s": 10, "Cl 3p": 5}, "rms_radius_Å": 1.2, "without_that_electron_it_is_a": "quintet"}}, "breaking": {"a_threshold_is": "The least energy that an electron has to bring, for two parts at rest in their lowest forms. An ion can appear later than that, since no barrier or rate of breaking is calculated, and attachment happens only at the molecule's resonances, which aren't calculated either. A negative threshold means that the step gives out energy. To break a bond into neutrals or an ion pair, an electron usually has to excite the molecule first, which can take several eV more than the energy given. Only the breaks that are listed were calculated, and another, such as one within a ligand or the loss of H2 or HX, may need less.", "breaks": [{"parts": [{"species": "RuCl2Br", "name": "bromodichlororuthenium", "spins": {"RuCl2Br": "quartet", "RuCl2Br⁺": "triplet", "RuCl2Br⁻": "quintet"}, "in_ωB97M-V_eV": {"adiabatic ionisation energy": 9.59, "adiabatic electron affinity": 3.85}}, {"species": "Cl", "name": "chlorine atom", "spins": {"Cl": "doublet", "Cl⁺": "triplet", "Cl⁻": "singlet"}, "in_ωB97M-V_eV": {"adiabatic ionisation energy": 12.99, "adiabatic electron affinity": 3.59}}], "thresholds": [{"bond dissociation energy at 0 K": "RuCl3Br → RuCl2Br + Cl", "eV": {"ωB97M-V": 2.38, "PBE0-D3(BJ)": 2.43, "r²SCAN-D4": 2.61, "B2GP-PLYP-D3(BJ)": 2.64, "CCSD(T)": 2.39}, "agreement": "They agree on its sign, and span 0.26 eV (11% of ωB97M-V's).", "of_which_eV": {"zero-point": -0.04, "spin–orbit": -0.04}}, {"dissociative ionisation": "e⁻ + RuCl3Br → RuCl2Br⁺ + Cl + 2 e⁻", "eV": {"ωB97M-V": 11.96, "PBE0-D3(BJ)": 11.78, "r²SCAN-D4": 11.72, "B2GP-PLYP-D3(BJ)": 11.78, "CCSD(T)": 11.76}, "agreement": "They agree on its sign, and span 0.24 eV (2% of ωB97M-V's).", "of_which_eV": {"zero-point": -0.03, "spin–orbit": -0.04}, "dissociation_energy_of_RuCl3Br⁺_into_these_in_ωB97M-V_eV": 2.31}, {"dissociative ionisation": "e⁻ + RuCl3Br → RuCl2Br + Cl⁺ + 2 e⁻", "eV": {"ωB97M-V": 15.36, "PBE0-D3(BJ)": 15.4, "r²SCAN-D4": 15.64, "B2GP-PLYP-D3(BJ)": 15.53, "CCSD(T)": 15.29}, "agreement": "They agree on its sign, and span 0.35 eV (2% of ωB97M-V's).", "of_which_eV": {"zero-point": -0.04, "spin–orbit": -0.01}, "dissociation_energy_of_RuCl3Br⁺_into_these_in_ωB97M-V_eV": 5.71}, {"dissociative attachment": "e⁻ + RuCl3Br → RuCl2Br⁻ + Cl", "eV": {"ωB97M-V": -1.48, "PBE0-D3(BJ)": -1.14, "r²SCAN-D4": -0.76, "B2GP-PLYP-D3(BJ)": -0.98, "CCSD(T)": -1.4}, "agreement": "They agree on its sign, and span 0.72 eV (49% of ωB97M-V's).", "of_which_eV": {"zero-point": -0.07, "spin–orbit": -0.01}, "dissociation_energy_of_RuCl3Br⁻_into_these_in_ωB97M-V_eV": 2.72}, {"dissociative attachment": "e⁻ + RuCl3Br → RuCl2Br + Cl⁻", "eV": {"ωB97M-V": -1.21, "PBE0-D3(BJ)": -1.09, "r²SCAN-D4": -0.96, "B2GP-PLYP-D3(BJ)": -0.86, "CCSD(T)": -1.13}, "agreement": "They agree on its sign, and span 0.35 eV (29% of ωB97M-V's).", "of_which_eV": {"zero-point": -0.04, "spin–orbit": 0.0}, "dissociation_energy_of_RuCl3Br⁻_into_these_in_ωB97M-V_eV": 2.99}, {"ion pair": "e⁻ + RuCl3Br → RuCl2Br⁺ + Cl⁻ + e⁻", "eV": {"ωB97M-V": 8.38, "PBE0-D3(BJ)": 8.26, "r²SCAN-D4": 8.15, "B2GP-PLYP-D3(BJ)": 8.27, "CCSD(T)": 8.24}, "agreement": "They agree on its sign, and span 0.23 eV (3% of ωB97M-V's).", "of_which_eV": {"zero-point": -0.03, "spin–orbit": 0.0}}]}, {"parts": [{"species": "RuCl3", "name": "ruthenium trichloride", "spins": {"RuCl3": "quartet", "RuCl3⁺": "triplet", "RuCl3⁻": "quintet"}, "in_ωB97M-V_eV": {"adiabatic ionisation energy": 9.7, "adiabatic electron affinity": 3.87}}, {"species": "Br", "name": "bromine atom", "spins": {"Br": "doublet", "Br⁺": "triplet", "Br⁻": "singlet"}, "in_ωB97M-V_eV": {"adiabatic ionisation energy": 11.71, "adiabatic electron affinity": 3.23}}], "thresholds": [{"bond dissociation energy at 0 K": "RuCl3Br → RuCl3 + Br", "eV": {"ωB97M-V": 1.82, "PBE0-D3(BJ)": 1.98, "r²SCAN-D4": 2.16, "B2GP-PLYP-D3(BJ)": 2.23, "CCSD(T)": 1.94}, "agreement": "They agree on its sign, and span 0.41 eV (23% of ωB97M-V's).", "of_which_eV": {"zero-point": -0.03, "spin–orbit": -0.14}}, {"dissociative ionisation": "e⁻ + RuCl3Br → RuCl3⁺ + Br + 2 e⁻", "eV": {"ωB97M-V": 11.52, "PBE0-D3(BJ)": 11.47, "r²SCAN-D4": 11.41, "B2GP-PLYP-D3(BJ)": 11.53, "CCSD(T)": 11.45}, "agreement": "They agree on its sign, and span 0.12 eV (1% of ωB97M-V's).", "of_which_eV": {"zero-point": -0.02, "spin–orbit": -0.14}, "dissociation_energy_of_RuCl3Br⁺_into_these_in_ωB97M-V_eV": 1.87}, {"dissociative ionisation": "e⁻ + RuCl3Br → RuCl3 + Br⁺ + 2 e⁻", "eV": {"ωB97M-V": 13.53, "PBE0-D3(BJ)": 13.73, "r²SCAN-D4": 13.97, "B2GP-PLYP-D3(BJ)": 13.9, "CCSD(T)": 13.61}, "agreement": "They agree on its sign, and span 0.44 eV (3% of ωB97M-V's).", "of_which_eV": {"zero-point": -0.03, "spin–orbit": -0.19}, "dissociation_energy_of_RuCl3Br⁺_into_these_in_ωB97M-V_eV": 3.88}, {"dissociative attachment": "e⁻ + RuCl3Br → RuCl3⁻ + Br", "eV": {"ωB97M-V": -2.04, "PBE0-D3(BJ)": -1.6, "r²SCAN-D4": -1.22, "B2GP-PLYP-D3(BJ)": -1.43, "CCSD(T)": -1.88}, "agreement": "They agree on its sign, and span 0.82 eV (40% of ωB97M-V's).", "of_which_eV": {"zero-point": -0.06, "spin–orbit": -0.12}, "dissociation_energy_of_RuCl3Br⁻_into_these_in_ωB97M-V_eV": 2.15}, {"dissociative attachment": "e⁻ + RuCl3Br → RuCl3 + Br⁻", "eV": {"ωB97M-V": -1.41, "PBE0-D3(BJ)": -1.28, "r²SCAN-D4": -1.17, "B2GP-PLYP-D3(BJ)": -1.0, "CCSD(T)": -1.32}, "agreement": "They agree on its sign, and span 0.41 eV (29% of ωB97M-V's).", "of_which_eV": {"zero-point": -0.03, "spin–orbit": 0.01}, "dissociation_energy_of_RuCl3Br⁻_into_these_in_ωB97M-V_eV": 2.79}, {"ion pair": "e⁻ + RuCl3Br → RuCl3⁺ + Br⁻ + e⁻", "eV": {"ωB97M-V": 8.29, "PBE0-D3(BJ)": 8.2, "r²SCAN-D4": 8.08, "B2GP-PLYP-D3(BJ)": 8.29, "CCSD(T)": 8.19}, "agreement": "They agree on its sign, and span 0.21 eV (3% of ωB97M-V's).", "of_which_eV": {"zero-point": -0.02, "spin–orbit": 0.01}}]}], "notes": ["In ωB97M-V the lowest dissociative ionisation here is e⁻ + RuCl3Br → RuCl3⁺ + Br + 2 e⁻, at 11.52 eV. It's the lowest in the other methods too.", "In ωB97M-V the lowest dissociative attachment here is e⁻ + RuCl3Br → RuCl3⁻ + Br, at -2.04 eV. It's the lowest in the other methods too."]}, "structures": [{"species": "RuCl3Br", "spin": "singlet", "spins_relaxed": ["singlet", "triplet", "quintet"], "electronic_energies_of_other_low_spins_over_this_one_eV": {"triplet": {"ωB97M-V": 0.3, "PBE0-D3(BJ)": 0.19, "r²SCAN-D4": 0.17, "B2GP-PLYP-D3(BJ)": 0.32}, "quintet": {"ωB97M-V": 0.32, "PBE0-D3(BJ)": 0.09, "r²SCAN-D4": -0.02, "B2GP-PLYP-D3(BJ)": 0.3}}, "starts_relaxed": {"by the learned potential": 54, "by DFT": 16}, "in_ωB97X-D3(BJ)": {"parts": [{"part": "Ru", "count": 1, "Hirshfeld_charge_e": 0.48}, {"part": "Cl", "count": 3, "distances_Å": {"Ru–Cl": 2.162}, "Hirshfeld_charge_e": -0.13}, {"part": "Br", "count": 1, "distances_Å": {"Ru–Br": 2.299}, "Hirshfeld_charge_e": -0.09}], "angles_degrees": {"Br–Ru–Cl": [108], "Cl–Ru–Cl": [111]}, "zero_point_energy_eV": 0.131, "harmonic_wavenumbers_cm⁻¹": "81 82 89 98 100 317 426 456 456", "atoms_Å": "Ru 0.000 0.000 0.000; Cl -0.583 1.594 -1.339; Cl -1.012 0.168 1.903; Cl 2.146 -0.056 0.258; Br -0.644 -1.989 -0.957"}}, {"species": "RuCl3Br⁺", "spin": "doublet", "⟨S²⟩_in_ωB97M-V": 0.76, "spins_relaxed": ["doublet", "quartet"], "electronic_energies_of_other_low_spins_over_this_one_eV": {"quartet": {"ωB97M-V": 0.33, "PBE0-D3(BJ)": 0.22, "r²SCAN-D4": 0.16, "B2GP-PLYP-D3(BJ)": 0.38}}, "starts_relaxed": {"by the learned potential": 26, "by DFT": 17}, "in_ωB97X-D3(BJ)": {"parts": [{"part": "Ru", "count": 1, "Hirshfeld_charge_e": 0.62, "Hirshfeld_spin": 0.59}, {"part": "Cl", "count": 3, "distances_Å": {"Ru–Cl": 2.114}, "Hirshfeld_charge_e": 0.07, "Hirshfeld_spin": 0.09}, {"part": "Br", "count": 1, "distances_Å": {"Ru–Br": 2.249}, "Hirshfeld_charge_e": 0.16, "Hirshfeld_spin": 0.13}], "angles_degrees": {"Br–Ru–Cl": [107, 108], "Cl–Ru–Cl": [108, 113]}, "zero_point_energy_eV": 0.14, "harmonic_wavenumbers_cm⁻¹": "41 83 85 112 126 345 464 485 510", "atoms_Å": "Ru 0.000 0.000 0.000; Cl -0.597 1.521 -1.341; Cl -0.894 0.174 1.909; Cl 2.098 -0.090 0.252; Br -0.665 -1.954 -0.893"}}, {"species": "RuCl3Br⁻", "spin": "quartet", "⟨S²⟩_in_ωB97M-V": 3.77, "spins_relaxed": ["doublet", "quartet", "sextet"], "electronic_energies_of_other_low_spins_over_this_one_eV": {"sextet": {"ωB97M-V": 0.2, "PBE0-D3(BJ)": 0.13, "r²SCAN-D4": 0.12, "B2GP-PLYP-D3(BJ)": 0.15}, "doublet": {"ωB97M-V": 0.35, "PBE0-D3(BJ)": 0.48, "r²SCAN-D4": 0.57, "B2GP-PLYP-D3(BJ)": 0.41}}, "starts_relaxed": {"by the learned potential": 66, "by DFT": 28}, "in_ωB97X-D3(BJ)": {"parts": [{"part": "Ru", "count": 1, "Hirshfeld_charge_e": 0.36, "Hirshfeld_spin": 2.45}, {"part": "Cl", "count": 3, "distances_Å": {"Ru–Cl": 2.275}, "Hirshfeld_charge_e": -0.34, "Hirshfeld_spin": 0.14}, {"part": "Br", "count": 1, "distances_Å": {"Ru–Br": 2.425}, "Hirshfeld_charge_e": -0.34, "Hirshfeld_spin": 0.12}], "angles_degrees": {"Br–Ru–Cl": [90, 176], "Cl–Ru–Cl": [90, 177]}, "zero_point_energy_eV": 0.114, "harmonic_wavenumbers_cm⁻¹": "4i 121 126 149 172 229 320 356 368", "atoms_Å": "Ru 0.000 0.000 0.000; Cl -1.879 0.893 -0.922; Cl -0.277 1.313 1.846; Cl 1.803 -0.995 0.967; Br 0.384 -1.283 -2.022"}}], "notes_on_the_results": {"doubts": ["CCSD(T) is unsure, since its triples move it by 0.85 eV for e⁻ + RuCl3Br → RuCl2Br⁻ + Cl (and over 0.6 eV for 1 more threshold).", "The methods disagree on the spin of RuCl3Br: the quintet is lower in r²SCAN-D4, by up to 0.02 eV. The relaxed RuCl3Br is taken as the singlet in every method.", "The quintet of RuCl2Br⁺ lies too close to its triplet to be sure of its spin.", "In the reference determinant of B2GP-PLYP-D3(BJ), RuCl3Br⁻ at the neutral's structure is a mixture of spins (⟨S²⟩ is 1.00, against 0.75 for a pure doublet), which makes B2GP-PLYP-D3(BJ) less sure."]}, "run_times": ["search over shapes, conformers and spins, with the learned potential OrbMol-v2, 2 runs (4 to 5 atoms): 16 to 26 s each on 4 vCPUs (AMD EPYC, Intel Xeon).", "ωB97X-D3(BJ) relaxations of a neutral species, with its vibrations, and its single points in four functionals and with spin–orbit coupling, and its ions at that structure, its Hartree–Fock orbitals and its dipole in small fields, in PySCF (5 atoms): 1,989 s on 8 vCPUs (Intel Xeon).", "CCSD(T) in a quadruple-zeta basis, in PySCF, 18 runs (4 to 5 atoms): 358 to 3,800 s each on 16 vCPUs (AMD EPYC, Intel Xeon).", "search over the ions' shapes, conformers and spins, with the learned potential OrbMol-v2, 3 runs (4 to 5 atoms): 27 to 32 s each on 4 vCPUs (AMD EPYC).", "ωB97X-D3(BJ) relaxations of a cation, with its vibrations, and its single points in four functionals and with spin–orbit coupling, in PySCF (5 atoms): 2,047 s on 8 vCPUs (AMD EPYC).", "ωB97X-D3(BJ) relaxations of an anion, with its vibrations, and its single points in four functionals and with spin–orbit coupling, in PySCF (5 atoms): 1,776 s on 8 vCPUs (Intel Xeon).", "ωB97X-D3(BJ) relaxations of a neutral species, with its vibrations, and its single points in four functionals and with spin–orbit coupling, and its ions at that structure, its Hartree–Fock orbitals and its dipole in small fields, in PySCF, 4 runs (1 to 4 atoms): 18 to 2,468 s each on 4 vCPUs (AMD EPYC).", "ωB97X-D3(BJ) relaxations of a cation, with its vibrations, and its single points in four functionals and with spin–orbit coupling, in PySCF, 4 runs (1 to 4 atoms): 14 to 2,807 s each on 4 vCPUs (AMD EPYC).", "ωB97X-D3(BJ) relaxations of an anion, with its vibrations, and its single points in four functionals and with spin–orbit coupling, in PySCF, 4 runs (1 to 4 atoms): 13 to 2,065 s each on 4 vCPUs (AMD EPYC).", "CCSD(T) in a quadruple-zeta basis, in PySCF, 6 runs (1 atoms): 6 to 16 s each on 4 vCPUs (AMD EPYC).", "a repeat of a neutral's Hartree–Fock orbitals, in PySCF (5 atoms): 24 s on 16 vCPUs (AMD EPYC)."]}